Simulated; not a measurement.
{"formula": "ZnSnAs2", "space_group": "I-42d", "property": "sound speeds, the Debye temperature, and rough estimates of the thermal conductivity", "method": {"name": "Christoffel's equation for sound, starting from the crystal as relaxed in optB88-vdW", "program": "VASP 6.6.1", "run_in": "optB88-vdW", "by_quantity": ["Debye temperature, longitudinal speed of sound, transverse speed of sound: optB88-vdW, from the elastic constants"], "in_general": "The elastic constants, from strained cells in the ground state's own method, give the speeds and the Debye temperature. Cahill's model gives the conductivity of a glass, and Slack's formula a rough one for the crystal, with no scattering calculated and the anharmonicity guessed from Poisson's ratio. In our test on 51 measured crystals, with r²SCAN's elastic constants, Slack's was typically off by a factor of 2.6, either way. The ground state's own program gives the stresses. Our own scripts fit the elastic constants to them, and apply the published formulas."}, "structure": {"cell": {"a": 5.923, "c": 11.904}, "sites": [["Zn", "4a", 0, 0, 0], ["Sn", "4b", 0, 0, 0.5], ["As", "8d", 0.2254, 0.25, 0.125]], "relaxed_in": "optB88-vdW", "starting_structure": "a measured one from the Crystallography Open Database"}, "values": {"longitudinal_sound_speed_of_a_polycrystal_in_km/s": 4.21, "shear_sound_speed_of_a_polycrystal_in_km/s": 2.38, "Debye_mean_of_the_sound_speeds_in_km/s": 2.63, "highest_sound_speed_in_any_direction_in_km/s": 4.49, "lowest_sound_speed_in_any_direction_in_km/s": 1.91, "acoustic_impedance_of_a_polycrystal_in_MRayl": 22.4, "Debye_temperature_from_the_elastic_constants_in_K": 264, "least_lattice_thermal_conductivity_at_300_K_by_Cahill's_model_in_W/(m_K)": 0.54, "lattice_thermal_conductivity_at_300_K_by_Slack's_formula_in_W/(m_K)": null}, "notes_on_the_results": {"notes": ["Sound, from the elastic constants by VASP's optB88-vdW: in a polycrystal 4.21 km/s lengthwise and 2.38 in shear, from a bulk modulus of 54.2 GPa, a shear modulus of 30.1 GPa and a density of 5.31 g/cm³. Its acoustic impedance is 22.4 MRayl.", "The three waves' speeds in km/s are 3.88, 2.74 and 2.73 along a; 3.93, 2.73 and 2.73 along c. Over all directions they range from 1.91 to 4.49.", "Debye temperature: 264 K, from a mean speed of 2.63 km/s, which is over the single crystal's directions and weights the slowest waves most.", "Cahill's model gives 0.54 W/(m K) at 300 K for the conductivity that its lattice would have as a glass, which is roughly the least that it could have.", "In optB88-vdW it is a metal, whose electrons carry and scatter heat, so Slack's estimate is left out."]}, "run_times": {"this_calculation": ["The learned potential PET-OMat, finite-difference Hessian to precondition DFT's relaxation, 4 runs (8 atoms): 12 s each on 4 vCPUs (AMD EPYC), summing to 48 s.", "VASP, optB88-vdW relaxation in a fixed cell for the elastic constants, 4 runs (8 atoms, 12×12×12 k-mesh, 3 steps): 21 min to 2.2 h each on 16 vCPUs (AMD EPYC), summing to 4.0 h.", "Together these used 63 vCPU-hours."]}}